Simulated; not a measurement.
{"formula": "Si2ON2", "space_group": "Cmc2_1", "property": "a dopant's or impurity's charge states, levels and formation energy", "of": {"defect": "interstitial Mo"}, "series": ["Guests between the atoms in Si2ON2 (Cmc2_1)", "Mo between the atoms in different crystals"], "results": {"r²SCAN": {"method": {"name": "r²SCAN supercell at one k-point, searched from several starting structures in PBEsol, corrected for its size, and set against HSE06's band edges, with the energies of the states that are stable or nearly so from a larger supercell of 160 atoms", "program": "VASP 6.6.1 for the supercells and the alignment of the band edges, and our DFT code for the host's permittivities, gap in HSE06 and competing phases, with our own scripts for the search, the relaxations and the size correction", "known_error": "As it's run here, against 10 measured levels of interstitials (all in Si or Ge), this method was 0.08 eV off on average, or 7% of the gap (18% at worst), where guessing mid-gap is 27% off. Any that it didn't find in the gap (2) count as at its edge. That passed our mark. As it's run here, against 33 measured levels of 4d and 5d metals on a site (21 in Si or Ge), this method was 0.18 eV off on average, or 14% of the gap (35% at worst), and mostly too high, where guessing mid-gap is 26% off. Any that it didn't find in the gap (5) count as at its edge. That passed our mark. The tests of the method as it's run here weren't blind: the calculation, and our rules for which values count, were refined after results on those cases had been seen, though nothing was fitted to them. Formation energies were checked only for 8 interstitial 3d metals in Si, and were 0.43 eV (16%) from measured ones on average, and mostly too low.", "formation_energies": "They are VASP's, all lowered by 0.07 eV, which is our DFT code's difference from it on single points at a charge of +1, each with its own elements. That is because VASP's PAW files here are lighter."}, "values": {"host_band_gap_in_HSE06_eV": 6.62, "stable_charges": [3, 2, 1, 0, -1, -2, -3], "transition_levels": [{"charges": "+3/+2", "above_valence_band_eV": 0.91, "below_conduction_band_eV": 5.7}, {"charges": "+2/+1", "above_valence_band_eV": 2.69, "below_conduction_band_eV": 3.93}, {"charges": "+1/0", "above_valence_band_eV": 4.0, "below_conduction_band_eV": 2.62}, {"charges": "0/-1", "above_valence_band_eV": 4.25, "below_conduction_band_eV": 2.37}, {"charges": "-1/-2", "above_valence_band_eV": 5.57, "below_conduction_band_eV": 1.05}, {"charges": "-2/-3", "above_valence_band_eV": 5.58, "below_conduction_band_eV": 1.04}], "formation_energy_with_fermi_level_at_valence_band_top_eV": {"+4": -0.4, "+3": -1.16, "+2": -0.25, "+1": 2.44, "0": 6.43, "-1": 10.68, "-2": 16.25, "-3": 21.82, "-4": 28.49}, "formation_energy_with_fermi_level_in_mid_gap_eV": 5.74, "growth_for_these_energies": {"favours_the_defect": "most", "chemical_potentials_from_elements_at_0_K_eV": {"Mo": 0.0}, "in_equilibrium_with": ["elemental Mo"]}, "unpaired_electrons": {"+3": 3, "+2": 4, "+1": 5, "0": 2, "-1": 1, "-2": 0, "-3": 1}, "capture_of_a_carrier": {"charge_before": 2, "captures": "electron", "zero_phonon_line_eV": 3.93, "relaxation_energy_eV": 1.54, "mean_phonon_energy_meV": 60, "huang_rhys_factor": 25.6, "classical_barrier_to_nonradiative_capture_eV": 0.93, "emission_peak_if_radiative_eV": 2.39, "emission_width_at_300_K_eV": 0.79}, "further_charges_may_be_stable": true}, "bader_charges": {"method": "Bader's partition of r²SCAN's density in our DFT code, on VASP's structures and spins, in units of e. They are usually much smaller than formal charges.", "by_the_cell's_charge": {"+3": {"guest": 1.76, "nearest_neighbours": [{"element": "O", "count": 2, "mean_charge": -1.61, "in_the_perfect_crystal": -1.7}, {"element": "N", "count": 4, "mean_charge": -2.29, "in_the_perfect_crystal": -2.41}]}, "+2": {"guest": 1.34, "nearest_neighbours": [{"element": "O", "count": 2, "mean_charge": -1.67, "in_the_perfect_crystal": -1.7}, {"element": "N", "count": 3, "mean_charge": -2.33, "in_the_perfect_crystal": -2.41}]}, "+1": {"guest": 0.88, "nearest_neighbours": [{"element": "O", "count": 2, "mean_charge": -1.7, "in_the_perfect_crystal": -1.7}, {"element": "N", "count": 2, "mean_charge": -2.4, "in_the_perfect_crystal": -2.41}]}, "0": {"guest": 0.6, "nearest_neighbours": [{"element": "Si", "count": 2, "mean_charge": 2.81, "in_the_perfect_crystal": 3.26}, {"element": "O", "count": 1, "mean_charge": -1.69, "in_the_perfect_crystal": -1.7}, {"element": "N", "count": 3, "mean_charge": -2.31, "in_the_perfect_crystal": -2.41}]}, "−1": {"guest": 0.27, "nearest_neighbours": [{"element": "Si", "count": 2, "mean_charge": 2.61, "in_the_perfect_crystal": 3.26}, {"element": "O", "count": 1, "mean_charge": -1.7, "in_the_perfect_crystal": -1.7}, {"element": "N", "count": 3, "mean_charge": -2.32, "in_the_perfect_crystal": -2.41}]}, "−2": {"guest": -0.06, "nearest_neighbours": [{"element": "Si", "count": 2, "mean_charge": 2.62, "in_the_perfect_crystal": 3.26}, {"element": "N", "count": 2, "mean_charge": -2.29, "in_the_perfect_crystal": -2.41}]}, "−3": {"guest": -0.22, "nearest_neighbours": [{"element": "Si", "count": 4, "mean_charge": 2.66, "in_the_perfect_crystal": 3.26}, {"element": "N", "count": 2, "mean_charge": -2.27, "in_the_perfect_crystal": -2.41}]}}}, "second_code": {"method": "Our DFT code repeated the stable states in r²SCAN as single points on VASP's structures and spins, with its own PAW files and its own energies of the elements. It then searched each for a lower electronic state, with the spin free and the atoms held. The structures, the band edges, any change in a larger supercell and any hydrogen-like estimate are taken from the first calculation, so those aren't checked.", "levels_above_valence_band": {"(+3/+2)": {"VASP_eV": 0.91, "dft_eV": 0.94, "difference_as_percent_of_the_gap": 0.4}, "(+2/+1)": {"VASP_eV": 2.69, "dft_eV": 2.73, "difference_as_percent_of_the_gap": 0.7}, "(+1/0)": {"VASP_eV": 4.0, "dft_eV": 3.99, "difference_as_percent_of_the_gap": 0.0}, "(0/−1)": {"VASP_eV": 4.25, "dft_eV": 4.26, "difference_as_percent_of_the_gap": 0.2}, "(−1/−2)": {"VASP_eV": 5.57, "dft_eV": 5.57, "difference_as_percent_of_the_gap": 0.1}, "(−2/−3)": {"VASP_eV": 5.58, "dft_eV": 5.56, "difference_as_percent_of_the_gap": -0.2}}, "formation_energy_from_the_elements_in_mid_gap": {"VASP_eV": 5.82, "dft_eV": 5.75, "difference_as_percent": -1.2}, "search_by_charge": {"+3": "It found no state more than 0.05 eV lower.", "+2": "It found no state more than 0.05 eV lower.", "+1": "It found no state more than 0.05 eV lower.", "0": "It found no state more than 0.05 eV lower.", "−1": "It found no state more than 0.05 eV lower.", "−2": "It found no state more than 0.05 eV lower.", "−3": "It found no state more than 0.05 eV lower."}}, "g0w0": {"method": "Our DFT code ran G₀W₀ from r²SCAN, without spin–orbit coupling, on the host's own cell, with a k-mesh of 3×3×3, and on the defect's closed shells, with the supercell's 80 sites and one k-point. A closed shell's quasiparticle gives the level with the atoms held, and our own code corrects that for the cell's size, taking its charge as a point. VASP's energy of the relaxation that follows is added where an electron leaves, and subtracted where one arrives. A level that takes several electrons at once is the mean of its steps. These levels weren't converged in the cell's size or checked against measurements, and a d or f level can depend strongly on the functional from which G₀W₀ starts.", "host's_gap_eV": 7.62, "levels": {"(−1/−2)": {"r²SCAN's_level_as_percent_of_HSE06's_gap": 84, "G₀W₀'s_level_above_its_valence_band_eV": 6.17, "as_percent_of_its_gap": 81, "steps": [{"from_charge": -2, "to_charge": -1, "G₀W₀'s_level_with_the_atoms_held_eV": 4.14, "r²SCAN's_relaxation_energy_eV": 1.97, "change_in_a_larger_supercell_eV": 0.06}]}, "(−2/−3)": {"r²SCAN's_level_as_percent_of_HSE06's_gap": 84, "G₀W₀'s_level_above_its_valence_band_eV": 6.21, "as_percent_of_its_gap": 81, "steps": [{"from_charge": -2, "to_charge": -3, "G₀W₀'s_level_with_the_atoms_held_eV": 7.17, "r²SCAN's_relaxation_energy_eV": 1.03, "change_in_a_larger_supercell_eV": 0.07}]}}}}, "HSE06": {"method": {"name": "HSE06 supercell at one k-point, with the atoms relaxed from where r²SCAN left them after a search in PBEsol, and corrected for its size, with r²SCAN's changes of energy in a larger supercell of 160 atoms", "program": "Our DFT code, after the semilocal runs in VASP 6.6.1, with our own scripts for the search, the relaxations and the size correction", "known_error": "As it's run here, against 9 measured levels of interstitials (all in Si or Ge), this method was 0.13 eV off on average, or 12% of the gap (28% at worst), where guessing mid-gap is 26% off. Any that it didn't find in the gap (2) count as at its edge. That missed our pass mark, since it lacked over a fifth of the levels. It gave no value for 1 more. As it's run here, against 33 measured levels of 4d and 5d metals on a site (21 in Si or Ge), this method was 0.12 eV off on average, or 10% of the gap (32% at worst), and mostly too high, where guessing mid-gap is 26% off. Any that it didn't find in the gap (6) count as at its edge. That passed our mark. The tests of the method as it's run here weren't blind: the calculation, and our rules for which values count, were refined after results on those cases had been seen, though nothing was fitted to them."}, "values": {"host_band_gap_eV": 6.6, "stable_charges": [3, 2, 1, 0, -1, -3, -4], "further_charges_may_be_stable": true, "transition_levels": [{"charges": "+3/+2", "above_valence_band_eV": 0.78, "below_conduction_band_eV": 5.82}, {"charges": "+2/+1", "above_valence_band_eV": 2.65, "below_conduction_band_eV": 3.95}, {"charges": "+1/0", "above_valence_band_eV": 4.1, "below_conduction_band_eV": 2.5}, {"charges": "0/-1", "above_valence_band_eV": 4.19, "below_conduction_band_eV": 2.4}, {"charges": "-1/-3", "above_valence_band_eV": 5.54, "below_conduction_band_eV": 1.06}, {"charges": "-3/-4", "above_valence_band_eV": 6.58, "below_conduction_band_eV": 0.01}]}}, "DD-RSH-CAM": {"method": {"name": "DD-RSH-CAM supercell at one k-point, with the atoms relaxed from where r²SCAN left them after a search in PBEsol, and corrected for its size, with r²SCAN's changes of energy in a larger supercell of 160 atoms", "program": "Our DFT code, after the semilocal runs in VASP 6.6.1, with our own scripts for the search, the relaxations and the size correction", "known_error": "As it's run here, against 9 measured levels of interstitials (all in Si or Ge), this method was 0.23 eV off on average, or 20% of the gap (54% at worst), and mostly too high, where guessing mid-gap is 26% off. Any that it didn't find in the gap (2) count as at its edge. That missed our pass mark, since it lacked over a fifth of the levels. It gave no value for 1 more. As it's run here, against 31 measured levels of 4d and 5d metals on a site (21 in Si or Ge), this method was 0.17 eV off on average, or 13% of the gap (32% at worst), and mostly too high, where guessing mid-gap is 25% off. Any that it didn't find in the gap (6) count as at its edge. That passed our mark. It gave no value for 2 more. The tests of the method as it's run here weren't blind: the calculation, and our rules for which values count, were refined after results on those cases had been seen, though nothing was fitted to them."}, "values": {"host_band_gap_eV": 8.13, "stable_charges": [3, 2, 1, -1, -3, -4], "further_charges_may_be_stable": true, "transition_levels": [{"charges": "+3/+2", "above_valence_band_eV": 1.53, "below_conduction_band_eV": 6.59}, {"charges": "+2/+1", "above_valence_band_eV": 3.51, "below_conduction_band_eV": 4.61}, {"charges": "+1/-1", "above_valence_band_eV": 5.64, "below_conduction_band_eV": 2.48}, {"charges": "-1/-3", "above_valence_band_eV": 6.84, "below_conduction_band_eV": 1.29}, {"charges": "-3/-4", "above_valence_band_eV": 7.7, "below_conduction_band_eV": 0.43}], "capture_of_a_carrier": {"charge_before": 2, "captures": "electron", "zero_phonon_line_eV": 4.61, "relaxation_energy_eV": 1.58, "mean_phonon_energy_meV": 65, "huang_rhys_factor": null, "classical_barrier_to_nonradiative_capture_eV": 1.45, "emission_peak_if_radiative_eV": 3.03, "emission_width_at_300_K_eV": 0.82}}}}, "formation_energy_from_the_elements_in_mid_gap": {"about": "The guest comes from its element at 0 K, and any atom that it replaces returns to its own, so no compound limits their chemical potentials. The Fermi level is in the middle of HSE06's gap, and each method has its own lowest charge there. The elements have r²SCAN's structures and magnetic orders in each method, but for weak moments and moves worth under 0.05 eV, and any change that r²SCAN found in a larger supercell is added in each. Unless it's noted otherwise, the r²SCAN and rev-vdW-DF2 values are VASP's, shifted by our DFT code's difference from it on single points in r²SCAN. The HSE06 value comes from the same code and supercells as its levels, with no dispersion forces. The rev-vdW-DF2 value comes from single points in VASP on r²SCAN's structures and spins, at each charge within 0.5 eV of the lowest in r²SCAN. HSE06's and rev-vdW-DF2's formation energies haven't been checked against measurements. HSE06's value rests on elemental Mo, and a hybrid is poorly suited to a metal with partly filled d bands.", "r²SCAN": {"program": "VASP, shifted towards our DFT code", "charge": 1, "energy_eV": 5.75}, "HSE06": {"program": "our DFT code", "charge": 1, "energy_eV": 5.6, "by_charge_with_fermi_level_at_valence_band_top_eV": {"+3": -1.12, "+2": -0.34, "+1": 2.3, "0": 6.4, "−1": 10.6, "−3": 21.68, "−4": 28.26}}, "rev-vdW-DF2": {"program": "VASP, shifted towards our DFT code", "charge": 1, "energy_eV": 6.37}, "agreement": {"on_the_sign": "they agree", "spread_eV": 0.77, "spread_as_percent_of_the_mean_size": 13}}, "explaining_quantities": {"about": "These are for the first supercell, and the charges that came out stable, except those whose energy is only an estimate. Each functional relaxes from the last one's structure, and stops once it's predicted to gain under 8 meV more (16 in r²SCAN, after its first step), so distances may be a few hundredths of an Å off its own minimum, or still the last one's. One k-point can split bonds that should be equal, by as much as 6% for a soft centre in a narrow gap, and so a splitting of that size doesn't show a real distortion. A guest's move off its site may be false too. Orbitals are Kohn–Sham ones at the supercell's one k-point, which misses the band edges, and count from that functional's own valence-band top with no correction for the cell's charge, so they aren't transition levels. The nearest atoms needn't all be bonded.", "host_band_edges_on_r²SCAN's_structure_with_the_mean_potentials_aligned": {"r²SCAN": {"valence_band_top_eV": 0.0, "conduction_band_bottom_eV": 5.63}, "HSE06": {"valence_band_top_eV": -0.72, "conduction_band_bottom_eV": 5.9}}, "host_static_permittivity_in_r²SCAN_principal_values": [5.4, 6.1, 6.5], "r²SCAN": {"moments_and_shares": "within VASP's atomic spheres", "by_charge": {"+3": {"nearest_atoms_Å": {"O": [2.11, 2.24], "N": [2.31, 2.31, 2.49, 2.49]}, "largest_move_of_a_host_atom_Å": 0.3, "the_cell's_moment_μB": 3, "moment_on_the_guest_μB": 2.62, "highest_filled_orbital": {"eV": 0.26, "percent_on_the_guest": 71}, "lowest_empty_orbital": {"eV": 1.9, "percent_on_the_guest": 92}}, "+2": {"nearest_atoms_Å": {"O": [2.19, 2.59], "N": [2.29, 2.3, 2.45]}, "largest_move_of_a_host_atom_Å": 0.28, "the_cell's_moment_μB": 4, "moment_on_the_guest_μB": 3.36, "highest_filled_orbital": {"eV": 1.24, "percent_on_the_guest": 84}, "lowest_empty_orbital": {"eV": 3.41, "percent_on_the_guest": 90}}, "+1": {"nearest_atoms_Å": {"O": [2.31, 2.46, 2.85], "N": [2.49, 2.49]}, "largest_move_of_a_host_atom_Å": 0.07, "the_cell's_moment_μB": 5, "moment_on_the_guest_μB": 4.03, "highest_filled_orbital": {"eV": 2.56, "percent_on_the_guest": 83}, "lowest_empty_orbital": {"eV": 5.12, "percent_on_the_guest": 87}}, "0": {"nearest_atoms_Å": {"N": [2.23, 2.32, 2.51], "O": [2.4], "Si": [2.45, 2.53]}, "largest_move_of_a_host_atom_Å": 1.04, "the_cell's_moment_μB": 2, "moment_on_the_guest_μB": 1.7, "highest_filled_orbital": {"eV": 2.07, "percent_on_the_guest": 77}, "lowest_empty_orbital": {"eV": 3.6, "percent_on_the_guest": 83}}, "-1": {"nearest_atoms_Å": {"N": [2.22, 2.29, 2.55], "Si": [2.33, 2.39], "O": [2.51]}, "largest_move_of_a_host_atom_Å": 1.17, "the_cell's_moment_μB": 1, "moment_on_the_guest_μB": 0.92, "highest_filled_orbital": {"eV": 2.97, "percent_on_the_guest": 82}, "lowest_empty_orbital": {"eV": 4.41, "percent_on_the_guest": 90}}, "-2": {"nearest_atoms_Å": {"N": [2.2, 2.21], "Si": [2.35, 2.36, 2.74]}, "largest_move_of_a_host_atom_Å": 1.12, "the_cell's_moment_μB": 0, "highest_filled_orbital": {"eV": 2.48, "percent_on_the_guest": 82}, "lowest_empty_orbital": {"eV": 4.02, "percent_on_the_guest": 84}}, "-3": {"nearest_atoms_Å": {"N": [2.25, 2.25], "Si": [2.35, 2.35, 2.51, 2.51], "O": [2.75]}, "largest_move_of_a_host_atom_Å": 1.04, "the_cell's_moment_μB": 1, "moment_on_the_guest_μB": 0.81, "highest_filled_orbital": {"eV": 2.9, "percent_on_the_guest": 80}, "lowest_empty_orbital": {"eV": 4.48, "percent_on_the_guest": 76}}}}, "HSE06": {"moments_and_shares": "Hirshfeld's and Voronoi's, in our DFT code", "by_charge": {"+3": {"nearest_atoms_Å": {"O": [2.08, 2.23], "N": [2.29, 2.29, 2.47, 2.47]}, "largest_move_of_a_host_atom_Å": 0.32, "the_cell's_moment_μB": 3, "moment_on_the_guest_μB": 2.57, "highest_filled_orbital": {"eV": 0.12, "percent_on_the_guest": 54}, "lowest_empty_orbital": {"eV": 3.0, "percent_on_the_guest": 71}}, "+2": {"nearest_atoms_Å": {"O": [2.19, 2.57], "N": [2.26, 2.27, 2.45], "Si": [2.73]}, "largest_move_of_a_host_atom_Å": 0.29, "the_cell's_moment_μB": 4, "moment_on_the_guest_μB": 3.3, "highest_filled_orbital": {"eV": 1.18, "percent_on_the_guest": 71}, "lowest_empty_orbital": {"eV": 4.52, "percent_on_the_guest": 66}}, "+1": {"nearest_atoms_Å": {"O": [2.31, 2.46, 2.84], "N": [2.49, 2.49]}, "largest_move_of_a_host_atom_Å": 0.06, "the_cell's_moment_μB": 5, "moment_on_the_guest_μB": 3.99, "highest_filled_orbital": {"eV": 2.6, "percent_on_the_guest": 67}, "lowest_empty_orbital": {"eV": 6.19, "percent_on_the_guest": 57}}, "0": {"nearest_atoms_Å": {"N": [2.22, 2.3, 2.5], "O": [2.42], "Si": [2.43, 2.51]}, "largest_move_of_a_host_atom_Å": 1.03, "the_cell's_moment_μB": 2, "moment_on_the_guest_μB": 1.7, "highest_filled_orbital": {"eV": 2.12, "percent_on_the_guest": 58}, "lowest_empty_orbital": {"eV": 4.72, "percent_on_the_guest": 56}}, "-1": {"nearest_atoms_Å": {"N": [2.21, 2.28, 2.54], "Si": [2.32, 2.37], "O": [2.53]}, "largest_move_of_a_host_atom_Å": 1.17, "the_cell's_moment_μB": 1, "moment_on_the_guest_μB": 0.89, "highest_filled_orbital": {"eV": 3.12, "percent_on_the_guest": 61}, "lowest_empty_orbital": {"eV": 5.65, "percent_on_the_guest": 65}}, "-3": {"nearest_atoms_Å": {"N": [2.23, 2.23], "Si": [2.35, 2.35, 2.49, 2.49], "O": [2.75]}, "largest_move_of_a_host_atom_Å": 1.04, "the_cell's_moment_μB": 1, "moment_on_the_guest_μB": 0.79, "highest_filled_orbital": {"eV": 3.03, "percent_on_the_guest": 48}, "lowest_empty_orbital": {"eV": 5.59, "percent_on_the_guest": 52}}, "-4": {"nearest_atoms_Å": {"N": [2.32, 2.32], "Si": [2.35, 2.35, 2.35, 2.35], "O": [2.68]}, "largest_move_of_a_host_atom_Å": 1.02, "the_cell's_moment_μB": 0, "highest_filled_orbital": {"eV": 3.71, "percent_on_the_guest": 54}, "lowest_empty_orbital": {"eV": 6.66, "percent_on_the_guest": 30}}}}, "DD-RSH-CAM": {"moments_and_shares": "Hirshfeld's and Voronoi's, in our DFT code", "by_charge": {"+3": {"nearest_atoms_Å": {"O": [2.08, 2.26], "N": [2.31, 2.31, 2.45, 2.45]}, "largest_move_of_a_host_atom_Å": 0.3, "the_cell's_moment_μB": 3, "moment_on_the_guest_μB": 2.64, "highest_filled_orbital": {"eV": -0.24, "percent_on_the_guest": 9}, "lowest_empty_orbital": {"eV": 4.88, "percent_on_the_guest": 70}}, "+2": {"nearest_atoms_Å": {"O": [2.21, 2.53], "N": [2.29, 2.29, 2.48], "Si": [2.75]}, "largest_move_of_a_host_atom_Å": 0.25, "the_cell's_moment_μB": 4, "moment_on_the_guest_μB": 3.38, "highest_filled_orbital": {"eV": 0.84, "percent_on_the_guest": 70}, "lowest_empty_orbital": {"eV": 6.5, "percent_on_the_guest": 63}}, "+1": {"nearest_atoms_Å": {"O": [2.34, 2.51, 2.81], "N": [2.53, 2.53, 2.87, 2.87], "Si": [2.91, 2.9]}, "largest_move_of_a_host_atom_Å": 0.05, "the_cell's_moment_μB": 5, "moment_on_the_guest_μB": 4.09, "highest_filled_orbital": {"eV": 2.53, "percent_on_the_guest": 68}, "lowest_empty_orbital": {"eV": 7.95, "percent_on_the_guest": 21}}, "-1": {"nearest_atoms_Å": {"N": [2.23, 2.27, 2.61], "Si": [2.33, 2.37], "O": [2.67]}, "largest_move_of_a_host_atom_Å": 1.19, "the_cell's_moment_μB": 1, "moment_on_the_guest_μB": 0.93, "highest_filled_orbital": {"eV": 3.3, "percent_on_the_guest": 65}, "lowest_empty_orbital": {"eV": 7.62, "percent_on_the_guest": 60}}, "-3": {"nearest_atoms_Å": {"N": [2.23, 2.23], "Si": [2.35, 2.35, 2.49, 2.49]}, "largest_move_of_a_host_atom_Å": 1.07, "the_cell's_moment_μB": 1, "moment_on_the_guest_μB": 0.84, "highest_filled_orbital": {"eV": 3.35, "percent_on_the_guest": 48}, "lowest_empty_orbital": {"eV": 7.54, "percent_on_the_guest": 47}}, "-4": {"nearest_atoms_Å": {"N": [2.32, 2.32], "Si": [2.33, 2.33, 2.34, 2.34], "O": [2.72]}, "largest_move_of_a_host_atom_Å": 1.05, "the_cell's_moment_μB": 0, "highest_filled_orbital": {"eV": 3.88, "percent_on_the_guest": 54}, "lowest_empty_orbital": {"eV": 8.25, "percent_on_the_guest": 29}}}}}, "structure": {"host": {"relaxed_in": "r²SCAN", "relaxed_by": "our DFT code", "cell": {"a": 8.885, "b": 5.501, "c": 4.856}, "sites": [["Si", "8b", 0.1768, 0.1507, 0], ["O", "4a", 0, 0.2111, 0.0515], ["N", "8b", 0.2182, 0.1241, 0.6551]], "starting_structure": "a measured one from the Crystallography Open Database"}, "defect_in_r²SCAN": {"supercell_vectors_Å": [[8.885, -5.501, 0.0], [-8.885, -5.501, 0.0], [0.0, -5.501, -9.712]], "the_16_nearest_atoms_from_the_guest_by_charge_Å": {"+3": [["O", 0.0, 1.08, 1.81], ["O", 0.0, -2.14, -0.66], ["N", -1.8, 1.45, 0.01], ["N", 1.8, 1.45, 0.01], ["N", 2.22, -1.13, 0.08], ["N", -2.22, -1.13, 0.08], ["Si", 1.66, 1.44, 1.78], ["Si", -1.67, 1.44, 1.78], ["O", 0.0, 0.99, -2.79], ["Si", -2.88, 0.28, -0.75], ["Si", 2.88, 0.28, -0.75], ["Si", 1.61, -2.55, -0.77], ["Si", -1.61, -2.55, -0.77], ["O", 0.0, 3.4, -0.45], ["N", 2.5, 0.12, -2.4], ["N", -2.5, 0.12, -2.4]], "+2": [["O", 0.29, -2.16, -0.24], ["N", -1.65, 1.56, 0.29], ["N", -2.01, -1.08, 0.29], ["N", 1.98, 1.41, 0.26], ["O", 0.21, 1.18, 2.29], ["Si", -2.7, 0.36, -0.5], ["O", 0.2, 1.05, -2.59], ["Si", -1.33, -2.5, -0.5], ["Si", -1.38, 1.49, 2.05], ["N", 2.73, -1.25, 0.29], ["Si", 1.82, 1.39, 2.02], ["Si", 3.1, 0.25, -0.48], ["N", -2.31, 0.21, -2.15], ["Si", 1.9, -2.55, -0.48], ["N", 2.69, 0.1, -2.14], ["O", 0.22, 3.42, -0.21]], "+1": [["O", 0.0, 2.3, 0.22], ["O", 0.0, -0.95, -2.27], ["N", 1.92, -1.42, 0.71], ["N", -1.93, -1.42, 0.71], ["O", 0.0, -1.01, 2.67], ["Si", 2.9, -0.18, -0.05], ["Si", -2.91, -0.18, -0.05], ["N", 2.5, 1.33, 0.7], ["N", -2.51, 1.33, 0.7], ["N", 2.51, -0.05, -1.73], ["N", -2.51, -0.05, -1.73], ["Si", 1.61, 2.6, -0.05], ["Si", -1.61, 2.6, -0.05], ["Si", 1.59, -1.3, 2.42], ["Si", -1.59, -1.3, 2.42], ["Si", 1.6, -1.3, -2.5]], "0": [["N", -1.75, 1.37, -0.06], ["N", 1.94, 1.27, -0.05], ["O", 0.18, -2.34, -0.51], ["Si", -1.17, 1.11, 1.84], ["N", -2.15, -1.29, 0.03], ["Si", 1.43, 1.06, 1.8], ["Si", -2.73, 0.16, -0.79], ["N", 2.61, -1.42, 0.0], ["O", 0.12, 0.85, -2.91], ["Si", 2.99, 0.09, -0.77], ["O", 0.14, 1.01, 2.93], ["Si", -1.42, -2.67, -0.77], ["O", 0.14, 3.25, -0.56], ["Si", -1.43, 2.9, -0.79], ["Si", 1.78, -2.72, -0.77], ["Si", 1.69, 2.83, -0.78]], "-1": [["N", -1.79, 1.31, -0.12], ["N", 1.97, 1.17, -0.13], ["Si", -1.08, 0.99, 1.81], ["Si", 1.35, 0.91, 1.75], ["O", 0.21, -2.43, -0.58], ["N", -2.14, -1.38, -0.02], ["Si", -2.72, 0.08, -0.84], ["N", 2.66, -1.52, -0.06], ["O", 0.13, 0.76, -3.01], ["Si", 3.0, 0.0, -0.84], ["O", 0.16, 0.91, 3.01], ["Si", -1.4, -2.74, -0.81], ["Si", -1.42, 2.8, -0.84], ["O", 0.15, 3.19, -0.66], ["Si", 1.7, 2.71, -0.84], ["N", -2.39, -0.09, 2.41]], "-2": [["N", -2.02, -0.88, 0.09], ["N", 2.03, -0.85, 0.09], ["Si", -1.21, -0.58, 1.93], ["Si", 1.25, -0.56, 1.92], ["Si", -1.32, -2.32, -0.64], ["Si", 1.37, -2.31, -0.64], ["O", 0.04, 2.83, -0.43], ["O", 0.02, -0.18, -2.9], ["Si", -2.89, 0.37, -0.65], ["N", -2.38, 1.86, 0.13], ["Si", 2.94, 0.38, -0.65], ["N", 2.48, 1.89, 0.12], ["O", 0.03, -0.49, 3.14], ["O", 0.03, -3.31, -0.64], ["N", -2.52, 0.57, -2.33], ["Si", -1.54, -0.65, -3.08]], "-3": [["N", 2.14, -0.65, 0.23], ["N", -2.14, -0.65, 0.23], ["Si", -1.25, -0.37, 1.96], ["Si", 1.25, -0.37, 1.96], ["Si", 1.27, -2.1, -0.54], ["Si", -1.27, -2.1, -0.54], ["O", 0.0, 0.05, -2.75], ["O", 0.0, 3.0, -0.33], ["Si", -2.94, 0.62, -0.52], ["Si", 2.94, 0.62, -0.52], ["O", 0.0, -0.25, 3.17], ["O", 0.0, -3.21, -0.75], ["N", -2.52, 2.17, 0.22], ["N", 2.52, 2.17, 0.22], ["Si", 1.58, -0.4, -2.95], ["Si", -1.58, -0.4, -2.95]]}}}, "notes": {"on all the methods": ["Charges from +4 to −4 were calculated, in a supercell of 80 atoms whose images lie 10.4 Å apart. There, at one mean-value k-point, away from Γ, VASP relaxed 170 defect structures with PBEsol, and then, with r²SCAN, the best at each charge that the defect held. A relaxation stops, often at its first step in the second functional, once it is predicted to gain under 4 meV more in the first or 8 meV in the second (16 after its first step), and that gain is counted. One that runs out of steps may have up to 50 meV left. The size correction (after Kumagai and Oba) uses a static permittivity of 5.4 to 6.5 by axis. Of the structures in PBEsol, 88 began from random places, at charges of +3, +2, +1, 0, −1, −2, −3 and −4, and one of these came to no usable end. Where PBEsol left other forms near the best there, the lowest few were relaxed in r²SCAN too. Last, 19 in PBEsol began from the best structure of a nearby charge. That stage, with its finds carried to nearby charges, lowered the first supercell's own state by 0.52 eV at +2. Since the first supercell's size can decide between close structures, five more of them, at charges of +3, −1 and −2, were relaxed in r²SCAN in a larger one too. No clearly lower state came of that.", "Only its likeliest places and some random ones were calculated, so a lower one may have been missed.", "A guest that takes a host atom's site, and leaves that atom between the others, can count as this defect too, but the search often misses such forms. The values aren't compared with those of the two as separate defects, which may cost less.", "Only the nearest neighbours are listed, so longer bonds may be left out.", "Every value leaves out spin–orbit coupling, which in r²SCAN hardly changes the host's gap.", "The host was relaxed with its symmetry kept. On a coarser k-mesh that both codes took, VASP's gap with the supercell's PAW files differs from our DFT code's in HSE06 by +0.005 eV (+0.1%), and in DD-RSH-CAM by +0.015 eV (+0.2%).", "DD-RSH-CAM's share of exact exchange comes from the electronic permittivity in r²SCAN, and wasn't made self-consistent. Fitted to the screening in the random-phase approximation on r²SCAN's bands, its inverse range is 1.41 Å⁻¹.", "The search can still miss a lower structure. In 91 settled defects of a random sample, twelve further random starting structures at each charge that they held lowered the least energy at some Fermi level by over 0.1 eV in 11, in r²SCAN's first supercell. The median of those falls was 0.4 eV (17% of the gap), and the largest 1.9 eV. Counting unstable charges too, 27 of 424 states fell by over 0.1 eV. This record's values include no such further random structures.", "To scale any error here, 0.1 eV is 1.5% of this crystal's gap in HSE06. The tests and other runs of ours that the methods' notes cite mostly used earlier builds of the programs."], "on r²SCAN": ["Aligned by the mean electrostatic potential, HSE06's valence-band top lies 0.72 eV below r²SCAN's, and its conduction-band bottom 0.27 eV above r²SCAN's, whose gap is 5.63 eV with the supercell's settings. Unless it is said below, a deep level stays put while those edges move, so its depth changes by that edge's shift.", "With r²SCAN, VASP also relaxed the states that are stable or nearly so in a larger supercell, of 160 atoms whose images lie 13.2 Å apart, and corrected them likewise. That changed their energies by +0.01 eV at +3, +0.03 eV at +2, −0.02 eV at +1, −0.02 eV at 0, +0.02 eV at −1, +0.08 eV at −2, +0.15 eV at −3 and +0.19 eV at −4. The results include those changes, while the structures and the relaxation that follows a capture are the first cell's. Any other charge takes the change of the nearest one that was repeated. Counting from the valence-band top, the first cell alone gave (+3/+2) at 0.89 eV; (+2/+1) at 2.73 eV; (+1/0) at 3.99 eV; (0/−1) at 4.21 eV; (−1/−3) at 5.51 eV.", "At a charge of +3, with three unpaired electrons and 93% of the atoms' spin on one Mo, it has 2 O at 2.11 to 2.24 Å and 4 N at 2.31 to 2.49 Å. At a charge of +2, with four unpaired electrons and 93% of the atoms' spin on one Mo, it has 2 O at 2.19 to 2.59 Å and 3 N at 2.29 to 2.45 Å. At a charge of +1, with five unpaired electrons and 93% of the atoms' spin on one Mo, it has 2 O at 2.31 to 2.46 Å and 2 N at 2.49 Å. At a charge of 0, with two unpaired electrons and 91% of the atoms' spin on one Mo, it has 3 N at 2.23 to 2.51 Å, 1 O at 2.40 Å and 2 Si at 2.45 to 2.53 Å, and one O atom has moved 1.0 Å away from it. At a charge of −1, with one unpaired electron and 91% of the atoms' spin on one Mo, it has 3 N at 2.22 to 2.55 Å, 2 Si at 2.33 to 2.39 Å and 1 O at 2.51 Å, and one O atom has moved 1.2 Å away from it.", "At a charge of −4 it or the atoms near it can rearrange, but the best such structure that was found misses being stable by 0.05 eV where it comes nearest: it has 2 N at 2.34 Å, 4 Si at 2.35 Å and 1 O at 2.70 Å, and 2 O atoms have moved 1.0 Å away from it.", "At a charge of +2 the defect can capture an electron from the conduction-band bottom, which frees 3.93 eV. The atoms then move, by 5.3 amu^½ Å in mass-weighted distance, and give 1.54 eV to phonons, so the emission peaks at 2.39 eV. Of that relaxation, 0.27 eV is the correction for the cell's size, mostly for the ions' polarisation beyond it. The motion and its forces are only those within the cell. By the forces that set off that motion, the phonons' mean energy is 60 meV, and so the Huang–Rhys factor is 26. That makes the band 0.72 eV wide at half its height in the cold, and 0.79 eV at 300 K. The two states' parabolas cross 0.93 eV up, which is the classical barrier to capture without light. Any error in HSE06's gap passes into these energies. Stiff modes rule the phonons' mean energy, so the Huang–Rhys factor is a lower bound. This isn't the light of a transition within Mo's own d or f shells, which wasn't calculated. The electron is taken from its band's edge, though by this method it first traps itself in this crystal, by perhaps 0.17 eV, which would lower the zero-phonon line by as much. In our tests of an earlier version of this method in GaN, emission peaks were 0.15 to 0.9 eV too low, or 4 to 26% of its gap.", "Where Mo has a partly filled d or f shell, its levels are less sure, since r²SCAN misplaces such a shell.", "With the Fermi level less than 0.39 eV above the valence-band top its energy is below zero, so it would form until it had pushed the Fermi level back.", "The size correction reaches 6.2 eV in the first supercell, so the energy at a charge of +4, +3, +2, −3 and −4 is less sure. The charge −2 is stable by only 0.01 eV, which is within this method's error, so it may not be stable at all. Its structure at a charge of −2 and −3 isn't described here, and may differ by bonds that are broken or made. HSE06 often makes so wide a gap too narrow, by a few tenths of an eV or, in the widest, by over 2 eV, so levels may lie further from one edge or both than is given, and one just inside the true gap may be missed. The edges' error also passes into the formation energies of charged states, and of those with a shallow or localised carrier.", "The search was cut short on the side of more negative charges, so one that isn't counted may be stable near the conduction band.", "The chemical potentials rest on energies at 0 K in r²SCAN, by our DFT code, of the elements, the host and any competing phases, each relaxed within its symmetry and searched for lower magnetic states in small cells. Those phases were picked from lists of known and predicted crystals by earlier calculations and learned potentials' estimates, so one may have been missed. Unmeasured cells that seem to be only the host with a little of the guest weren't counted."], "on HSE06": ["Our DFT code then relaxed the perfect cell and twelve of the defect's structures in HSE06, on the same lattice. The perfect cell's atoms hardly moved. The valence-band top and the gap of 6.60 eV are HSE06's by our DFT code for the crystal's own cell, whose atoms were relaxed likewise, but on a k-mesh and with its symmetry kept. That narrowed the gap by 0.02 eV.", "At each structure's end our DFT code searched for a lower electronic state, with the net spin free. The atoms were held in that search, so it can miss a state that is lower only once they have moved. For the states that count it found none more than 0.03 eV lower.", "With r²SCAN, VASP also relaxed the states that are stable or nearly so in a larger supercell, of 160 atoms whose images lie 13.2 Å apart, and corrected them likewise. That changed their energies by +0.01 eV at +3, +0.03 eV at +2, −0.02 eV at +1, −0.02 eV at 0, +0.02 eV at −1, +0.08 eV at −2, +0.15 eV at −3 and +0.19 eV at −4. HSE06 wasn't run in that cell, and its energies at those charges are given the same changes. Any other charge takes the change of the nearest one that was repeated.", "It takes more than one electron at once, but there the charge −2 lies 0.04 eV higher, so near that a negative U isn't shown. (−3/−4) lies 6.58 eV above the valence-band top and 0.01 eV below the conduction-band bottom.", "Counting from the valence-band top, the study from r²SCAN's energies, in HSE06's gap of 6.62 eV on r²SCAN's structure, has (+3/+2) at 0.91 eV; (+2/+1) at 2.69 eV; (+1/0) at 4.00 eV; (0/−1) at 4.25 eV; (−1/−2) at 5.57 eV; (−2/−3) at 5.58 eV.", "At a charge of +3, with three unpaired electrons and 86% of the atoms' spin on one Mo, it has 2 O at 2.08 to 2.23 Å and 4 N at 2.29 to 2.47 Å. At a charge of +2, with four unpaired electrons and 83% of the atoms' spin on one Mo, it has 2 O at 2.19 to 2.57 Å and 3 N at 2.26 to 2.45 Å. At a charge of +1, with five unpaired electrons and 80% of the atoms' spin on one Mo, it has 2 O at 2.31 to 2.46 Å and 2 N at 2.49 Å. At a charge of 0, with two unpaired electrons and 85% of the atoms' spin on one Mo, it has 3 N at 2.22 to 2.50 Å, 1 O at 2.42 Å and 2 Si at 2.43 to 2.51 Å, and one O atom has moved 1.0 Å away from it.", "At a charge of −2 it can rearrange, but the best such structure that was found misses being stable by 0.04 eV where it comes nearest: it has 2 N at 2.19 Å and 2 Si at 2.36 Å, and one O atom has moved 1.1 Å away from it.", "The defect's own relaxation in HSE06 gained 0.03 eV at +4, 0.02 eV at +3, 0.01 eV at +2, 0.01 eV at +1, 0.03 eV at 0, 0.02 eV at −1, 0.02 eV at −2, 0.02 eV at −3 and 0.02 eV at −4.", "Of that relaxation, 0.27 eV is the correction for the cell's size, mostly for the ions' polarisation beyond it. The motion and its forces are only those within the cell. By the forces that set off that motion, the phonons' mean energy is 61 meV, and so the Huang–Rhys factor is 27. That makes the band 0.74 eV wide at half its height in the cold, and 0.82 eV at 300 K. The two states' parabolas cross 0.82 eV up, which is the classical barrier to capture without light. Any error in HSE06's gap passes into these energies. Stiff modes rule the phonons' mean energy, so the Huang–Rhys factor is a lower bound. This isn't the light of a transition within Mo's own d or f shells, which wasn't calculated. This hybrid's light, as it's calculated here, wasn't checked against measurement.", "Where Mo has a partly filled d or f shell, its levels are less sure, since its starting structures and spins come from semilocal functionals, and a hybrid too can misplace such a shell. That near the conduction-band bottom, and at so high a charge, (−3/−4) may not lie in the gap at all, given the error of the correction for the cell's size. The search stops at a charge of −4, though the defect may have room for more electrons. So a level may be missing where the Fermi level is high.", "The charge 0 is stable by only 0.05 eV, which is within this method's error, so it may not be stable at all. In the study in r²SCAN, the last electron at a charge of −4 is bound hardly more deeply, if at all, than one that traps itself in the perfect crystal, which gains perhaps 0.17 eV with its self-interaction avoided. So it may belong or pass to the host, and that charge may not be stable. HSE06 often makes so wide a gap too narrow, by a few tenths of an eV or, in the widest, by over 2 eV, so levels may lie further from one edge or both than is given, and one just inside the true gap may be missed."], "on DD-RSH-CAM": ["Our DFT code then relaxed the perfect cell and twelve of the defect's structures in DD-RSH-CAM, on the same lattice. The perfect cell's atoms moved by up to 0.09 Å, which gained 0.27 eV, and the defect's structures were given the same moves beforehand. The valence-band top and the gap of 8.13 eV are DD-RSH-CAM's by our DFT code for the crystal's own cell, whose atoms were relaxed likewise, but on a k-mesh and with its symmetry kept. That narrowed the gap by 0.09 eV. DD-RSH-CAM's share of exact exchange falls from 100% at short range to 31% at long range, which is the inverse of the crystal's electronic permittivity, and is half way between at 0.3 Å.", "At each structure's end our DFT code searched for a lower electronic state, with the net spin free. The atoms were held in that search, so it can miss a state that is lower only once they have moved. For the states that count it found none more than 0.03 eV lower.", "With r²SCAN, VASP also relaxed the states that are stable or nearly so in a larger supercell, of 160 atoms whose images lie 13.2 Å apart, and corrected them likewise. That changed their energies by +0.01 eV at +3, +0.03 eV at +2, −0.02 eV at +1, −0.02 eV at 0, +0.02 eV at −1, +0.08 eV at −2, +0.15 eV at −3 and +0.19 eV at −4. DD-RSH-CAM wasn't run in that cell, and its energies at those charges are given the same changes. Any other charge takes the change of the nearest one that was repeated.", "As the Fermi level rises through the gap, the defect's charge goes from +3 to +2, then +1, then −1, then −3, then −4. (+3/+2) lies 1.53 eV above the valence-band top and 6.59 eV below the conduction-band bottom. (+2/+1) lies 3.51 eV above the valence-band top and 4.61 eV below the conduction-band bottom. (+1/−1) lies 5.64 eV above the valence-band top and 2.48 eV below the conduction-band bottom. It takes more than one electron at once (negative U), and there the charge 0 lies 0.32 eV higher. (−1/−3) lies 6.84 eV above the valence-band top and 1.29 eV below the conduction-band bottom. It takes more than one electron at once (negative U), and there the charge −2 lies 0.20 eV higher. (−3/−4) lies 7.70 eV above the valence-band top and 0.43 eV below the conduction-band bottom.", "Counting from the valence-band top, the study from r²SCAN's energies, in HSE06's gap of 6.6 eV, has (+3/+2) at 0.91 eV; (+2/+1) at 2.69 eV; (+1/0) at 4.00 eV; (0/−1) at 4.25 eV; (−1/−2) at 5.57 eV; (−2/−3) at 5.58 eV. That puts (+3/+2) 5.70 eV, (+2/+1) 3.93 eV, (+1/0) 2.62 eV, (0/−1) 2.37 eV, (−1/−2) 1.05 eV and (−2/−3) 1.04 eV below HSE06's conduction-band bottom.", "At a charge of +3, with three unpaired electrons and 88% of the atoms' spin on one Mo, it has 2 O at 2.08 to 2.26 Å and 4 N at 2.31 to 2.45 Å. At a charge of +2, with four unpaired electrons and 85% of the atoms' spin on one Mo, it has 2 O at 2.21 to 2.53 Å and 3 N at 2.29 to 2.48 Å. At a charge of +1, with five unpaired electrons and 82% of the atoms' spin on one Mo, it has 3 O at 2.34 to 2.81 Å and 4 N at 2.53 to 2.87 Å. At a charge of −1, with one unpaired electron and 86% of the atoms' spin on one Mo, it has 3 N at 2.23 to 2.61 Å, 2 Si at 2.33 to 2.37 Å and 1 O at 2.67 Å, and one O atom has moved 1.2 Å away from it. At a charge of −3, with one unpaired electron and 74% of the atoms' spin on one Mo, it has 2 N at 2.23 Å and 4 Si at 2.35 to 2.49 Å, and 2 O atoms have moved 1.0 to 1.1 Å away from it.", "The defect's own relaxation in DD-RSH-CAM gained 0.17 eV at +4, 0.08 eV at +3, 0.06 eV at +2, 0.02 eV at +1, 0.08 eV at 0, 0.09 eV at −1, 0.12 eV at −2, 0.10 eV at −3 and 0.09 eV at −4.", "At a charge of +2 the defect can capture an electron from the conduction-band bottom, which frees 4.61 eV. The atoms then move, by 5.4 amu^½ Å in mass-weighted distance, and give 1.58 eV to phonons, so the emission peaks at 3.03 eV. Of that relaxation, 0.27 eV is the correction for the cell's size, mostly for the ions' polarisation beyond it. The motion and its forces are only those within the cell. By the forces that set off that motion, the phonons' mean energy is 65 meV. That makes the band 0.76 eV wide at half its height in the cold, and 0.82 eV at 300 K. The two states' parabolas cross 1.4 eV up, which is the classical barrier to capture without light. Any error in DD-RSH-CAM's gap passes into these energies. Stiff modes rule the phonons' mean energy, and far softer ones the atoms' motion, so that Huang–Rhys factor can't be trusted. This isn't the light of a transition within Mo's own d or f shells, which wasn't calculated. This hybrid's light, as it's calculated here, wasn't checked against measurement.", "Where Mo has a partly filled d or f shell, its levels are less sure, since its starting structures and spins come from semilocal functionals, and a hybrid too can misplace such a shell. The search stops at a charge of −4, though the defect may have room for more electrons. So a level may be missing where the Fermi level is high.", "In the study in r²SCAN, the last electron at a charge of −4 is bound hardly more deeply, if at all, than one that traps itself in the perfect crystal, which gains perhaps 0.17 eV with its self-interaction avoided. So it may belong or pass to the host, and that charge may not be stable. In our tests on oxides of Zn, Cd or main-group metals, DD-RSH-CAM's gap was usually wider than the measured one, in nine of them by 0.7 eV on average. So this gap may be too wide, and levels may lie nearer one edge or both than is given."]}, "run_times": ["HSE06 single point, with a search for lower states, in our DFT code, 2 runs (80 to 81 atoms): 199 to 657 s each on 8 vCPUs (AMD EPYC, Intel Xeon).", "HSE06 relaxation, with a search for lower states, in our DFT code, 14 runs (80 to 81 atoms): 94 to 2,093 s each on 8 vCPUs (AMD EPYC, Intel Xeon).", "HSE06 band edges of the host in our DFT code (10 atoms): 11 s on 16 vCPUs (AMD EPYC).", "HSE06 relaxation of the host's own cell in our DFT code (10 atoms): 100 s on 8 vCPUs (Intel Xeon).", "HSE06 band edges of the host in our DFT code (10 atoms): 27 s on 8 vCPUs (Intel Xeon).", "DD-RSH-CAM single point, with a search for lower states, in our DFT code, 2 runs (80 to 81 atoms): 254 to 366 s each on 8 vCPUs (AMD EPYC).", "DD-RSH-CAM relaxation, with a search for lower states, in our DFT code, 14 runs (80 to 81 atoms): 207 to 2,730 s each on 8 vCPUs (AMD EPYC, Intel Xeon).", "DD-RSH-CAM band edges of the host in our DFT code (10 atoms): 16 s on 16 vCPUs (AMD EPYC).", "DD-RSH-CAM relaxation of the host's own cell in our DFT code (10 atoms): 52 s on 8 vCPUs (AMD EPYC).", "DD-RSH-CAM band edges of the host in our DFT code (10 atoms): 79 s on 8 vCPUs (Intel Xeon).", "HSE06 single point of a reference in our DFT code (1 atoms): 21 s on 8 vCPUs (AMD EPYC).", "r²SCAN single point, with a search for lower states, in our DFT code, 8 runs (80 to 81 atoms): 37 to 255 s each on 8 vCPUs (AMD EPYC, Intel Xeon).", "r²SCAN single point of a reference in our DFT code (1 atoms): 4 s on 8 vCPUs (AMD EPYC).", "G₀W₀ of the host in our DFT code (10 atoms): 10 s on 16 vCPUs (AMD EPYC).", "G₀W₀ of a doped supercell in our DFT code (81 atoms): 79 s on 16 vCPUs (Intel Xeon)."]}